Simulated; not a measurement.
{"formula": "Ba6Zn5Ga", "space_group": "Cmmm", "property": "electric field gradients and quadrupole couplings", "method": {"name": "r²SCAN", "program": "dft", "known_error": "In our tests on 74 crystals, 83 quadrupole couplings of various elements lay typically 10% from the measured ones, and within 25% four times in five, though small ones can be far off."}, "notes": ["The gradients are for atoms at rest. Vzz is the tensor's principal value of largest size. A coupling is the size of eQVzz/h, for the isotope's tabulated quadrupole moment Q (Stone, IAEA, INDC(NDS)-0833, 2021). A site's number counts its element's sites in the structure's order."], "caution": "Some of these results are doubtful; see the notes after them.", "values": {"sites": {"Ba1": {"Vzz_1e21_V_per_m2": 1.71, "asymmetry": 0.98, "isotope": "137Ba", "quadrupole_coupling_size_MHz": 9.77, "highest_NQR_line_MHz": 5.62}, "Ba2": {"Vzz_1e21_V_per_m2": -2.15, "asymmetry": 0.04, "isotope": "137Ba", "quadrupole_coupling_size_MHz": 12.2, "highest_NQR_line_MHz": 6.12}, "Zn1": {"Vzz_1e21_V_per_m2": -1.38, "asymmetry": 0.62, "isotope": "67Zn", "quadrupole_coupling_size_MHz": 4.08, "highest_NQR_line_MHz": 1.15}, "Zn2": {"Vzz_1e21_V_per_m2": -0.48, "asymmetry": 0.82, "isotope": "67Zn", "quadrupole_coupling_size_MHz": 1.43, "highest_NQR_line_MHz": 0.389}, "Zn3": {"Vzz_1e21_V_per_m2": -0.69, "asymmetry": 0.1, "isotope": "67Zn", "quadrupole_coupling_size_MHz": 2.02, "highest_NQR_line_MHz": 0.605}, "Ga": {"Vzz_1e21_V_per_m2": -1.24, "asymmetry": 0.28, "Vzz_axis": "along c", "isotope": "69Ga", "quadrupole_coupling_size_MHz": 5.11, "highest_NQR_line_MHz": 2.59}}}, "structure": {"cell": {"a": 5.758, "b": 17.272, "c": 8.189}, "sites": [["Ba", "4k", 0, 0, 0.2502], ["Ba", "8n", 0, 0.3338, 0.2513], ["Zn", "2b", 0.5, 0, 0], ["Zn", "4i", 0, 0.1674, 0], ["Zn", "4j", 0, 0.164, 0.5], ["Ga", "2c", 0.5, 0, 0.5]], "relaxed_in": "r²SCAN", "starting_structure": "a calculated one from the Alexandria database"}, "ground_state": {"method": "r²SCAN", "program": "dft", "energy_above_hull_meV_per_atom": 43, "magnetic_order": "none"}, "notes_on_the_results": {"notes": ["At Ga, a coarser mesh of k-points changes the gradient by 8%.", "By Löwdin's projections, Ga's p orbital along the axis of Vzz holds 0.76 electrons, and the two across it 0.73 each on average. These counts move charge from anions to cations, so they compare only between sites with like neighbours, and to about 0.03 electron. In our tests an imbalance of under 0.2 electron followed the gradient poorly.", "At Ba1, Ba2, Zn1, Zn2 and Zn3, a coarser mesh of k-points may change the gradient by up to a quarter, or by 0.04 × 10²¹ V/m² where it is small.", "Where the asymmetry is near 1, Vzz's sign and axis say little."]}, "run_times": {"this_property": ["r²SCAN single point with electric field gradients, 2 runs (12 atoms): 14 s (216 k-points) and 22 s (480 k-points) on 16 vCPUs (AMD EPYC).", "r²SCAN single point (12 atoms, 216 k-points): 17 s on 16 vCPUs (AMD EPYC).", "Together these used 14 vCPU-minutes."]}}